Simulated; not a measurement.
{"material": "amorphous SiO₂/largely crystalline HfO₂ with an oxide layer of 75% P and 25% Ti", "family": "dipole layers between amorphous silica and largely crystalline hafnia", "design": {"dopant": "P", "codopant": "Ti", "share": 25}, "added_cations_1e14_per_cm2": {"P": 5.44, "Ti": 1.81}, "method": "Learned potentials made this structure. NEP89 quenched the two films, and PET-MAD relaxed them, and then, with every mass set to 25 u, melted the middle of the stack at 5000 K, held it at 3200 K for 4.5 ps, cooled it to 1400 K in 9 ps and then to 100 K, and relaxed it. r²SCAN at 500 eV (PAW, Γ point, dipole correction) then relaxed it for up to 12 steps, towards 0.12 eV/Å. Atoms tagged 0 stayed where the potentials put them, and those tagged 2 moved as one body. The undoped stacks' and crystalline oxides' values were calculated beforehand in the DFT code, with the same PAW files. A threshold shift is the vacuum step of a blank, which is the same stack with a layer of HfO₂, less this stack's. Each film's order is measured by the strongest Bragg peak of its outermost 12 cations, which is 1 in a perfect crystal. With only that many atoms, even a glass has a sizeable peak by chance. They are mostly atoms that are held during the melt, so either film can be less ordered nearer the layer. A cell counts only if a chain of bonds to oxygen joins the silica to the hafnia. By our own rule, a bond is within 1.25 times the sum of two covalent radii, or 3.1 Å for Ag, Cd, Hg, Tl, Pb, Bi and Po. This test wasn't applied to the blank's cells, or to those of the check against measurements. In trials with P alone, no chain of bonds joined the silica to the hafnia in 3 of 16 cells. The shift of such a cell is that of two separate faces with the oxide between them, and not of a bonded gate stack.", "check_against_measurements": "This method missed its check: for six elements, differences between mean shifts were 0.32 V off, where 0.25 was allowed and predicting no change gives 0.44. That supports a large change's direction, and not its size. The other quantities are unchecked. No measured shift was compared for P. Measured with Ti alone, in other stacks: about +0.25 V for 1 nm of its oxide (Maeng et al., Applied Physics Letters 96, 082905, 2010).", "limits": "There is no silicon channel, gate metal or fixed charge, and the layer was put at the interface by hand. The potentials have no explicit long-range electrostatics. PET-MAD's energies favour large dipoles more than r²SCAN's do, so it probably exaggerates differences between layers. The slab's free faces can set its gap. The melt's height is fixed by an assumed volume for each oxide, which the added thickness mostly repeats.", "zero_of_the_shifts": "The blank only adds HfO₂ to HfO₂, which should shift nothing, yet its vacuum step lies 0.26 ± 0.05 V from that of the stack with no layer, for an unknown cause. So the zero of these shifts is unsure by about that much, and those from the blank were mostly more negative than the measured ones.", "threshold_shift_of_all_cells_V": {"mean": -0.419, "standard_error": 0.09, "cells": 112, "mean_from_the_stack_with_no_layer": -0.178}, "r2SCAN": {"vacuum_step_hafnia_less_silica_eV": -2.101, "slab_gap_eV": 3.221, "highest_filled_state_shares": {"Si": 0.01, "O": 0.95, "Hf": 0.0, "P": 0.04, "Ti": 0.0}, "lowest_empty_state_shares": {"Si": 0.0, "O": 0.19, "Hf": 0.02, "P": 0.01, "Ti": 0.77}, "threshold_shift_V": 0.189, "largest_force_left_eV_per_angstrom": 0.114, "dopants": {"P": {"effective_coordination_number": 3.83, "oxygen_bond_angstrom": 1.536, "share_of_its_oxygens_on_Si": 0.14, "share_of_its_oxygens_on_Hf": 0.38}, "Ti": {"effective_coordination_number": 4.43, "oxygen_bond_angstrom": 1.884, "share_of_its_oxygens_on_Si": 0.3, "share_of_its_oxygens_on_Hf": 0.3}}, "strongest_Bragg_peak_of_the_outermost": {"Hf": 1.0, "Si": 0.78}, "fewest_bonds_to_cut_to_part_the_films": 6, "Si_O_Si_bridges": 45, "oxygens_on_one_Si": 6, "O_O_bonds": 0}, "structure_from_the_learned_potentials": {"cell_angstrom": [10.5, 10.5, 30.0], "elements": "Si Si O O O O Si Si O Si Si Si O O Si O O O O O Si Si Si O Si Si O O Si Si O Si O O O O O Si Si O O O O O O O O O O O Si O Si O O O Si O O O Si O O O O O O O O Si Si O O O O O O O O Hf Hf O Hf Hf O O Hf O O Hf Hf O O O Hf O O O O O O O Hf O O Hf Hf Hf Hf O O Hf Hf O O O Hf Hf O O O O O O Hf O O Hf Hf O O O O Hf O O Hf O O O Hf O Hf O P O P O O O O O O O O O O P O O O Ti P O O O Ti P O O P", "tags": "010100010111011111010101011000001110111100011011101101011010000110011010122222112222222112211212121211111112222112212221112122121212211111221111111111111111111111111111111", "positions_angstrom": [[0.085, 1.847, 6.348], [0.994, 8.063, 9.352], [5.733, 1.923, 9.011], [1.425, 2.955, 11.59], [9.48, 2.924, 5.717], [9.494, 8.159, 6.288], [8.336, 3.964, 6.344], [0.706, 9.56, 12.16], [6.788, 7.422, 6.059], [3.052, 2.982, 11.344], [6.874, 1.517, 10.178], [3.436, 0.252, 12.608], [6.843, 3.628, 5.77], [3.376, 6.949, 12.07], [4.478, 7.966, 11.427], [3.671, 4.295, 12.066], [5.934, 7.516, 11.936], [9.755, 10.277, 11.911], [8.656, 5.58, 6.24], [7.585, 9.333, 12.947], [0.212, 9.227, 6.64], [0.358, 4.176, 11.262], [4.4, 2.756, 8.616], [6.71, 1.144, 15.656], [8.275, 7.118, 6.72], [8.786, 7.098, 9.774], [1.158, 8.78, 10.804], [4.267, 8.167, 5.277], [3.259, 9.254, 6.027], [3.869, 7.798, 8.396], [1.657, 8.867, 5.916], [5.261, 3.991, 6.031], [5.58, 2.833, 13.947], [8.2, 5.904, 10.683], [0.753, 8.516, 13.455], [4.216, 2.88, 5.406], [4.101, 9.468, 11.893], [6.875, 2.99, 13.049], [6.847, 7.913, 13.221], [3.464, 3.25, 9.8], [1.594, 2.156, 5.799], [10.28, 0.24, 6.152], [2.362, 7.375, 8.824], [4.63, 7.934, 9.808], [1.82, 0.146, 12.553], [8.092, 7.309, 8.341], [8.351, 1.706, 9.54], [3.76, 1.601, 11.762], [6.73, 2.33, 11.57], [3.715, 9.208, 7.598], [8.327, 5.5, 12.269], [8.6, 8.44, 10.611], [5.203, 6.975, 5.956], [8.066, 6.807, 13.223], [8.313, 3.641, 7.925], [4.411, 9.017, 17.099], [8.255, 9.704, 11.525], [0.012, 2.103, 7.95], [10.368, 6.905, 9.463], [4.516, 6.73, 7.396], [3.172, 1.799, 6.076], [5.078, 5.465, 5.331], [3.427, 1.845, 7.687], [1.407, 5.448, 11.276], [10.072, 3.704, 9.921], [3.462, 0.288, 5.52], [4.916, 3.97, 7.643], [4.022, 0.43, 14.108], [7.077, 10.484, 10.689], [9.313, 2.744, 8.818], [2.66, 5.534, 12.328], [0.502, 9.185, 8.258], [0.347, 9.787, 20.421], [4.292, 4.258, 22.91], [1.815, 2.503, 24.668], [4.624, 6.008, 24.722], [9.874, 2.501, 24.722], [1.815, 6.006, 24.668], [0.978, 9.956, 15.519], [7.019, 4.286, 20.557], [3.181, 9.505, 23.195], [7.064, 9.507, 24.666], [5.769, 7.754, 24.296], [0.518, 4.25, 24.297], [4.292, 0.756, 22.911], [1.764, 7.756, 22.709], [0.517, 7.752, 24.296], [8.629, 6.258, 17.49], [2.702, 7.769, 19.11], [0.52, 0.751, 24.298], [8.432, 9.504, 23.195], [8.13, 2.399, 14.016], [8.284, 6.036, 20.911], [9.544, 0.753, 22.91], [1.736, 0.8, 20.635], [7.014, 7.752, 22.709], [7.627, 8.116, 18.772], [1.815, 9.503, 24.668], [7.892, 9.481, 20.908], [7.066, 6.007, 24.669], [5.775, 8.186, 14.409], [0.529, 5.785, 20.739], [4.279, 2.386, 18.615], [0.49, 4.299, 18.589], [2.906, 2.482, 21.108], [6.796, 7.508, 20.649], [1.726, 4.112, 20.443], [3.18, 6.008, 23.195], [5.767, 0.754, 24.297], [4.623, 9.504, 24.722], [7.062, 2.503, 24.667], [1.419, 7.762, 20.596], [3.958, 9.53, 18.943], [9.875, 6.002, 24.72], [1.764, 4.255, 22.712], [5.41, 0.375, 19.466], [8.431, 2.501, 23.196], [8.431, 6.002, 23.194], [4.621, 2.508, 24.723], [6.481, 7.328, 16.619], [8.018, 2.573, 21.193], [8.572, 2.601, 16.598], [9.542, 4.25, 22.911], [2.862, 0.822, 18.965], [3.181, 2.507, 23.195], [7.014, 0.754, 22.71], [3.348, 4.232, 19.211], [5.766, 4.256, 24.298], [9.269, 9.428, 19.224], [7.012, 4.256, 22.712], [0.322, 1.213, 17.212], [1.764, 0.757, 22.71], [9.542, 7.753, 22.908], [4.17, 6.232, 19.523], [4.027, 6.334, 17.45], [2.904, 6.065, 21.068], [9.747, 2.616, 18.374], [8.573, 0.928, 19.128], [4.293, 7.756, 22.908], [9.874, 9.502, 24.722], [7.036, 0.967, 20.475], [8.478, 4.031, 19.137], [9.706, 5.699, 19.201], [2.874, 9.523, 21.028], [10.312, 0.078, 16.338], [2.541, 4.776, 16.26], [1.303, 8.379, 14.947], [10.274, 7.667, 19.309], [6.475, 6.011, 18.796], [5.9, 2.816, 19.762], [2.109, 5.228, 13.852], [7.149, 4.527, 12.738], [3.068, 2.968, 14.688], [0.548, 7.423, 15.745], [4.334, 1.485, 16.886], [4.6, 5.829, 15.215], [9.726, 4.65, 12.35], [7.288, 6.89, 17.772], [4.813, 3.944, 17.016], [0.486, 2.326, 20.083], [9.236, 0.59, 15.297], [4.598, 1.823, 15.117], [8.066, 1.738, 15.442], [5.088, 8.109, 19.904], [9.642, 9.545, 17.228], [5.617, 5.796, 20.997], [4.65, 7.795, 15.773], [4.068, 5.142, 16.464], [0.618, 3.586, 15.12], [2.834, 8.281, 14.949], [1.987, 4.048, 14.919]]}, "structure_after_r2SCAN": {"cell_angstrom": [10.5, 10.5, 30.0], "elements": "Si Si O O O O Si Si O Si Si Si O O Si O O O O O Si Si Si O Si Si O O Si Si O Si O O O O O Si Si O O O O O O O O O O O Si O Si O O O Si O O O Si O O O O O O O O Si Si O O O O O O O O Hf Hf O Hf Hf O O Hf O O Hf Hf O O O Hf O O O O O O O Hf O O Hf Hf Hf Hf O O Hf Hf O O O Hf Hf O O O O O O Hf O O Hf Hf O O O O Hf O O Hf O O O Hf O Hf O P O P O O O O O O O O O O P O O O Ti P O O O Ti P O O P", "tags": "010100010111011111010101011000001110111100011011101101011010000110011010122222112222222112211212121211111112222112212221112122121212211111221111111111111111111111111111111", "positions_angstrom": [[0.085, 1.847, 6.348], [0.991, 8.057, 9.33], [5.733, 1.923, 9.011], [1.394, 2.967, 11.567], [9.48, 2.924, 5.717], [9.494, 8.159, 6.288], [8.336, 3.964, 6.344], [0.638, 9.585, 12.085], [6.788, 7.422, 6.059], [3.018, 2.974, 11.302], [6.868, 1.533, 10.138], [3.394, 0.22, 12.527], [6.843, 3.628, 5.77], [3.387, 6.925, 12.033], [4.481, 7.948, 11.385], [3.655, 4.272, 12.039], [5.962, 7.524, 11.846], [9.724, 10.361, 11.841], [8.656, 5.58, 6.24], [7.59, 9.351, 12.918], [0.212, 9.227, 6.64], [0.341, 4.202, 11.23], [4.4, 2.756, 8.616], [6.588, 1.092, 15.428], [8.275, 7.118, 6.72], [8.791, 7.126, 9.764], [1.136, 8.79, 10.772], [4.267, 8.167, 5.277], [3.259, 9.254, 6.027], [3.869, 7.798, 8.396], [1.657, 8.867, 5.916], [5.261, 3.991, 6.031], [5.476, 2.913, 13.829], [8.192, 5.95, 10.679], [0.552, 8.506, 13.348], [4.216, 2.88, 5.406], [4.067, 9.446, 11.817], [6.765, 3.072, 12.924], [6.821, 7.943, 13.152], [3.445, 3.269, 9.774], [1.594, 2.156, 5.799], [10.28, 0.24, 6.152], [2.362, 7.375, 8.824], [4.652, 7.922, 9.78], [1.783, 0.108, 12.54], [8.092, 7.309, 8.341], [8.362, 1.69, 9.534], [3.702, 1.57, 11.686], [6.65, 2.429, 11.457], [3.715, 9.208, 7.598], [8.322, 5.55, 12.255], [8.613, 8.483, 10.583], [5.203, 6.975, 5.956], [8.044, 6.844, 13.23], [8.313, 3.641, 7.925], [4.244, 9.066, 16.85], [8.239, 9.742, 11.49], [0.012, 2.103, 7.95], [10.366, 6.901, 9.45], [4.516, 6.73, 7.396], [3.172, 1.799, 6.076], [5.078, 5.465, 5.331], [3.427, 1.845, 7.687], [1.418, 5.447, 11.168], [10.04, 3.723, 9.911], [3.462, 0.288, 5.52], [4.916, 3.97, 7.643], [3.999, 0.395, 14.019], [7.041, 10.519, 10.699], [9.313, 2.744, 8.818], [2.644, 5.517, 12.249], [0.502, 9.185, 8.258], [0.078, 9.845, 20.116], [3.982, 4.323, 22.599], [1.506, 2.568, 24.357], [4.315, 6.073, 24.411], [9.564, 2.566, 24.412], [1.506, 6.07, 24.358], [0.829, 9.958, 15.372], [6.751, 4.358, 20.246], [2.872, 9.57, 22.884], [6.754, 9.571, 24.356], [5.46, 7.819, 23.986], [0.208, 4.315, 23.986], [3.982, 0.821, 22.6], [1.454, 7.82, 22.398], [0.207, 7.816, 23.985], [8.395, 6.299, 17.201], [2.427, 7.844, 18.801], [0.21, 0.816, 23.987], [8.123, 9.569, 22.884], [8.018, 2.4, 13.814], [8.014, 6.098, 20.62], [9.234, 0.817, 22.599], [1.458, 0.858, 20.323], [6.705, 7.816, 22.398], [7.365, 8.183, 18.456], [1.506, 9.568, 24.357], [7.609, 9.539, 20.613], [6.756, 6.071, 24.358], [5.626, 8.258, 14.218], [0.255, 5.841, 20.452], [4.015, 2.441, 18.404], [0.243, 4.343, 18.309], [2.65, 2.535, 20.791], [6.524, 7.57, 20.335], [1.449, 4.176, 20.14], [2.871, 6.072, 22.884], [5.457, 0.819, 23.986], [4.314, 9.569, 24.411], [6.752, 2.568, 24.356], [1.146, 7.841, 20.284], [3.701, 9.602, 18.646], [9.565, 6.067, 24.409], [1.454, 4.319, 22.401], [5.092, 0.463, 19.267], [8.121, 2.566, 22.885], [8.122, 6.067, 22.884], [4.312, 2.572, 24.412], [6.258, 7.315, 16.328], [7.755, 2.643, 20.89], [8.38, 2.623, 16.354], [9.232, 4.315, 22.6], [2.57, 0.874, 18.657], [2.872, 2.571, 22.884], [6.704, 0.818, 22.4], [3.08, 4.317, 18.942], [5.457, 4.32, 23.987], [8.99, 9.483, 18.941], [6.702, 4.32, 22.401], [0.113, 1.213, 17.04], [1.455, 0.821, 22.399], [9.233, 7.818, 22.597], [3.892, 6.307, 19.24], [3.815, 6.406, 17.17], [2.615, 6.149, 20.77], [9.496, 2.665, 18.113], [8.313, 0.978, 18.849], [3.983, 7.821, 22.597], [9.564, 9.566, 24.411], [6.771, 1.039, 20.185], [8.231, 4.089, 18.85], [9.459, 5.753, 18.909], [2.595, 9.583, 20.73], [10.137, 0.091, 16.132], [2.386, 4.735, 16.083], [1.129, 8.376, 14.812], [10.0, 7.724, 19.032], [6.246, 6.071, 18.535], [5.658, 2.873, 19.485], [1.959, 5.169, 13.711], [7.113, 4.6, 12.688], [2.93, 2.913, 14.521], [0.421, 7.424, 15.654], [4.242, 1.523, 16.726], [4.395, 5.848, 14.954], [9.728, 4.711, 12.325], [7.061, 6.928, 17.493], [4.674, 4.026, 16.819], [0.208, 2.391, 19.84], [9.119, 0.625, 15.055], [4.518, 1.836, 14.957], [7.923, 1.721, 15.209], [4.818, 8.18, 19.617], [9.4, 9.558, 16.963], [5.336, 5.861, 20.699], [4.45, 7.841, 15.521], [3.898, 5.179, 16.224], [0.48, 3.509, 14.985], [2.66, 8.29, 14.748], [1.842, 3.98, 14.758]]}, "notes_on_the_results": {"note": "This is one small cell. Its step scatters from cell to cell by 0.6 to 1.2 V, depending on the layer, so only the mean of many is a prediction. A state's shares are as the DFT code divides it among the atoms, and another division would give other shares. In 32 of the 112 cells in the mean, cutting 3 bonds or fewer would part the two films. The other 80 have a mean shift of −0.44 ± 0.11 V."}, "run_times": ["melt and quench of 2 cells with the learned potential PET-MAD, 64 runs (171 atoms): 2,286 to 6,537 s each on 4 vCPUs (AMD EPYC, Intel Xeon).", "r²SCAN relaxation, 127 runs (171 atoms): 95 to 1,172 s each on 16 vCPUs (AMD EPYC, Intel Xeon).", "HSE06 single point, 3 runs (171 atoms): 509 to 821 s each on 16 vCPUs (AMD EPYC, Intel Xeon)."]}